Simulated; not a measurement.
{"formula": "C9H11N3O2S", "space_group": "P-1", "property": "Bader charges", "method": {"name": "r²SCAN+rVV10, with Bader's analysis of the density", "program": "our DFT code", "known_error": "In our tests on over 100 crystals, our DFT code's and VASP's mean charges of an element differed by 0.01 e in the median, and by about 0.3 e at most, in perchlorates, where our DFT code's match a calculation with all the electrons."}, "notes": ["Sites are numbered by element in the order of the structure's list, and are given only where an element's atoms differ by 0.05 e or more.", "A Bader charge is not an oxidation state: in a salt it's usually smaller, and in an alloy it also counts how the atoms share the space.", "Our own script averages the atoms' charges, and gives any maximum of the density on a bond between two like atoms of a non-metal or metalloid to those atoms.", "The remaining notes are on the crystal's structure and ground state.", "In a crystal of molecules, the gap in r²SCAN+rVV10 was typically 35 to 45% narrower than by G₀W₀ in our tests."], "values": {"mean_charges_e": {"C": 0.34, "H": 0.22, "O": -1.18, "N": -0.99, "S": -0.16}, "charges_of_unlike_sites_e": {"C1": -0.01, "C2": -0.02, "C3": 0.5, "C4": 0.0, "C5": 0.44, "C6": 0.03, "C7": 0.9, "C8": 0.56, "C9": 0.66, "H1": 0.05, "H2": 0.06, "H3": 0.07, "H4": 0.04, "H5": 0.08, "H6": 0.07, "H7": 0.48, "H8": 0.47, "H9": 0.46, "H10": 0.06, "H11": 0.61, "N1": -1.3, "N2": -0.88, "N3": -0.8}, "mean_basin_volumes_Å3": {"C": 9.1, "H": 5.3, "O": 14.1, "N": 14.3, "S": 31.6}}, "structure": {"cell": {"a": 4.545, "b": 8.441, "c": 13.547, "alpha": 77.07, "beta": 85.88, "gamma": 75.25}, "sites": [["C", "2i", 0.0615, 0.3208, 0.1638], ["C", "2i", 0.0836, 0.0244, 0.2041], ["C", "2i", 0.1171, 0.953, 0.8729], ["C", "2i", 0.1388, 0.6566, 0.9134], ["C", "2i", 0.1483, 0.2361, 0.8264], ["C", "2i", 0.1756, 0.1612, 0.2232], ["C", "2i", 0.2162, 0.6984, 0.5553], ["C", "2i", 0.2273, 0.7924, 0.9328], ["C", "2i", 0.383, 0.129, 0.3055], ["H", "2i", 0.0972, 0.7103, 0.1715], ["H", "2i", 0.1344, 0.4258, 0.1784], ["H", "2i", 0.167, 0.902, 0.2523], ["H", "2i", 0.2212, 0.2228, 0.7493], ["H", "2i", 0.2316, 0.5333, 0.9597], ["H", "2i", 0.2667, 0.3162, 0.8517], ["H", "2i", 0.2302, 0.4507, 0.5748], ["H", "2i", 0.2455, 0.9341, 0.5607], ["H", "2i", 0.458, 0.5045, 0.6562], ["H", "2i", 0.4504, -0.0006, 0.3484], ["H", "2i", 0.4874, 0.8668, 0.0084], ["O", "2i", 0.226, 0.0773, 0.8953], ["O", "2i", 0.4201, 0.7663, 0.0096], ["N", "2i", 0.2985, 0.5382, 0.6021], ["N", "2i", 0.323, 0.8085, 0.5915], ["N", "2i", 0.4831, 0.2448, 0.3295], ["S", "2i", 0.0094, 0.2312, 0.5479]], "relaxed_in": "r²SCAN+rVV10", "starting_structure": "a measured one from the Crystallography Open Database"}, "ground_state": {"method": "r²SCAN+rVV10", "program": "our DFT code", "energy_above_hull_meV_per_atom": 239, "magnetic_order": "none"}, "notes_on_the_results": {"notes": ["The remaining notes are on the crystal's structure and ground state.", "Its volume ends 5% smaller than in the measured structure from which it began. The calculation leaves out thermal and zero-point expansion."]}, "run_times": {"this_property": ["Our DFT code, r²SCAN+rVV10 single point with Bader charges (52 atoms, 96 k-points): 59 s on 16 vCPUs (Intel Xeon)."]}}